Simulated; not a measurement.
{"formula": "MnNi4Ga", "space_group": "C2/m", "property": "magnetic ground state among collinear orders", "method": {"name": "r²SCAN", "program": "dft", "known_error": "On metals of V to Ni other than oxides and halides in our tests, it told rightly whether a magnet has a net moment or is an antiferromagnet in 82 of 96, made strong magnets' net moments 14% too large on average, and gave moments to 13 of 22 that have no magnetic order. Its competing phases and elements may have used any of our builds. Put on one zero, their energies agreed within 0.13 meV per atom in nine of ten, but about one magnetic run in fifty ended in another state."}, "notes": ["The moments are spins alone, and a site's is that within a sphere whose radius is about 0.4 of its atom's shortest bond.", "A label such as Ni1 counts that element's sites, in the structure's order.", "Plain r²SCAN's moments in the antiferromagnetic metals that we tested were about right where the measured ones are large, but 1 to 2 μB too high where those are about 2 μB or less. Plain r²SCAN also gives moments, small or large, to many metals that have no magnetic order."], "caution": "Some of these results are doubtful; see the notes after them.", "structure": {"cell": {"a": 4.283, "b": 7.699, "c": 4.287, "beta": 105.47}, "sites": [["Mn", "2a", 0, 0, 0], ["Ni", "4g", 0, 0.3328, 0], ["Ni", "4h", 0, 0.1675, 0.5], ["Ga", "2d", 0, 0.5, 0.5]], "relaxed_in": "r²SCAN", "starting_structure": "a calculated one from the Alexandria database"}, "values": {"magnetic_order": "antiferromagnetic", "kind_of_order_is_decided_in_this_method": true, "net_moment_μB_per_formula_unit": 0.0, "site_moments_μB": {"Mn": [3.46, -3.46], "Ni1": [0.33, -0.33], "Ni2": [0.19, -0.19]}, "list_of_orders": [{"order": "the ground state's order (spins opposed in none of the Mn–Mn pairs at 4.28 Å and all at 4.43 Å)", "energy_meV_per_magnetic_atom": -46}, {"order": "spins opposed in half of the Mn–Mn pairs at 4.28 Å and all at 4.43 Å", "energy_meV_per_magnetic_atom": -10.4}, {"order": "spins opposed in all of the Mn–Mn pairs at 4.28 Å and half at 4.43 Å", "energy_meV_per_magnetic_atom": -6.6}, {"order": "parallel spins", "energy_meV_per_magnetic_atom": 0}]}, "ground_state": {"method": "r²SCAN", "program": "dft", "energy_above_hull_meV_per_atom": 79}, "notes_on_the_results": {"notes": ["By their coarse meshes of k-points, the list's energies can be several meV off.", "Spins are parallel out to 4.28 Å, and opposed in all of the Mn–Mn pairs at 4.40 Å and in none at 5.19 Å. The spins form alternating (010) layers, 3.8 Å apart.", "This is the lowest state found from eight collinear starts. The list's distances and energies, per Mn, are from rougher runs with fewer k-points, on the structure relaxed from parallel spins. With the two compared states relaxed and with the full k-points, this state lies 53 meV per Mn below parallel spins. The list leaves out further states, from +4.1 up."]}}